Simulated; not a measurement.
{"formula": "K2ICl", "space_group": "R-3m", "property": "relaxed structure and formation energy", "method": {"name": "r²SCAN+rVV10", "program": "dft"}, "notes": ["A learned potential took the relaxation's first steps, and DFT finished it. No distortion of lower symmetry was looked for, except any that an order of spins or orbitals brings, so the crystal may be unstable against one.", "The values with spin–orbit coupling rest on a further run, with no atom moved. All the others leave it out.", "The hull is built from a list of measured and predicted phases of these elements, in the same method. Most of those were relaxed by a learned potential and then loosely by DFT, which in a few left the potential's cell as it was.", "The formation energy is relative to bcc K, solid I₂ and Cl₂ molecules.", "Our list of phases has no other structure of this formula, so none was compared.", "The gap of a halide in r²SCAN+rVV10 is typically 25 to 35% too narrow, by our tests.", "With spin–orbit coupling a gap in r²SCAN+rVV10 is usually too narrow, so it needn't be nearer the real one than the gap without."], "structure": {"cell": {"a": 4.67, "c": 23.009}, "sites": [["K", "6c", 0, 0, 0.2398], ["I", "3a", 0, 0, 0], ["Cl", "3b", 0, 0, 0.5]], "relaxed_in": "r²SCAN+rVV10", "before_relaxation": {"source": "a calculated one from the Alexandria database", "space_group": "R-3m", "cell": {"a": 4.765, "c": 23.704}, "sites": [["K", "6c", 0, 0, 0.2406], ["I", "3a", 0, 0, 0], ["Cl", "3b", 0, 0, 0.5]]}}, "values": {"formation_energy_eV_per_atom": -1.973, "energy_above_hull_meV_per_atom": 18, "cohesive_energy_eV_per_atom": 3.13, "band_gap_eV": 4.36, "gap_is_direct": true, "least_direct_gap_eV": 4.36, "density_g_per_cm3": 2.76, "volume_Å3_per_atom": 36.22, "magnetic_order": "none", "formation_energy_with_spin_orbit_eV_per_atom": -1.965, "band_gap_with_spin_orbit_eV": 4.04, "least_direct_gap_with_spin_orbit_eV": 4.04, "dimensions_of_bonding": 3, "is_polar": false, "nearest_neighbours_Å": {"K–Cl": 3.18, "K–I": 3.45}, "neighbours": {"K": "3 Cl at 3.18 Å and 3 I at 3.45 Å [KCl₃I₃ octahedron, angles 85 to 95°]", "I": "6 K at 3.45 Å", "Cl": "6 K at 3.18 Å"}, "lowest_mixture_of_other_formulas": [{"formula": "KCl", "space_group": "Fm-3m", "share_of_atoms": 0.5, "formation_energy_eV_per_atom": -2.288, "structure_is_from": "the Materials Project"}, {"formula": "KI", "space_group": "Fm-3m", "share_of_atoms": 0.5, "formation_energy_eV_per_atom": -1.693, "structure_is_from": "the Materials Project"}], "energy_above_that_mixture_meV_per_atom": 18}, "notes_on_the_results": {"notes": ["The relaxed crystal is itself among the listed phases, one from Alexandria.", "No moments survive from a start with parallel spins.", "The band gap is direct, at Γ."], "on_the_method": {"known_error": "On compounds with a large volume per atom in our tests, it missed measured formation enthalpies by 0.06 eV per atom and volumes by 1.7% on average. Its competing phases and elements may have used any of our builds. Put on one zero, their energies agreed within 0.13 meV per atom in nine of ten, but about one magnetic run in fifty ended in another state."}}, "run_times": {"relaxation_and_ground_state": ["The learned potential PET-MAD, first guess at the structure, which DFT may not use (4 atoms): 12 s on 4 vCPUs (Intel Xeon).", "r²SCAN+rVV10 single point, 2 runs (4 atoms): 5 s (49 k-points) and 9 s (64 k-points, spin-polarised) on 4 vCPUs (Intel Xeon).", "r²SCAN+rVV10 relaxation, 2 runs (4 atoms): 11 s (256 k-points, 2 steps) and 12 s (64 k-points, 6 steps) on 4 vCPUs (Intel Xeon).", "r²SCAN+rVV10 single point with band energies, 2 runs (4 atoms, 64 k-points): 6 s (bands at 7 k-points) and 10 s (bands at 48 k-points) on 4 vCPUs (Intel Xeon).", "r²SCAN+rVV10+SOC single point with band energies (4 atoms, 49 k-points, bands at 6 k-points): 9 s on 4 vCPUs (Intel Xeon).", "r²SCAN+rVV10+SOC single point with band energies (4 atoms, 49 k-points, with a search for the band edges over many further k-points): 6 s on 16 vCPUs (Intel Xeon).", "Together these used 6.5 vCPU-minutes."]}}